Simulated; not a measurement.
{"material": "amorphous Si₄₇B₂₉Al₁₆Ge₈ oxide", "nominal_atomic_percent": {"Al": 5.77, "B": 10.45, "Ge": 2.88, "O": 63.96, "Si": 16.94}, "how_its_cells_were_made": "The learned potential PET-MAD-S 1.6 cooled 6 melts of about 100 atoms (starting temperature 4000 to 4500 K) at 110 to 120 K/ps, with its pressure corrected to DFT's, to 45% of their starting temperature, and then to 300 K in a few ps. VASP, in r²SCAN+rVV10 without spin, then relaxed each glass's atoms and volume at 0 K. Springs kept the hot anions from pairing. So fast a quench leaves more disorder than a real glass has, and the composition may really crystallise or unmix.", "cell": "Number 2 of 6. One cell's values scatter about the glass's.", "atoms_in_the_cell": {"Al": 5, "B": 11, "Ge": 3, "O": 64, "Si": 17}, "structure": {"method": "A learned potential's quench, last relaxed in r²SCAN+rVV10 by our DFT code.", "cubic_cell_side_angstrom": 11.165, "positions_angstrom": {"Al": [[4.67, 4.84, 4.16], [10.49, 9.97, 3.92], [9.09, 1.69, 4.07], [3.77, 3.96, 6.77], [0.05, 2.68, 6.36]], "B": [[3.36, 2.52, 4.36], [11.09, 8.98, 1.09], [8.78, 10.84, 8.81], [6.27, 8.34, 9.0], [8.92, 6.94, 3.33], [6.27, 9.86, 1.69], [3.27, 1.13, 9.4], [8.82, 3.18, 5.9], [7.93, 8.01, 1.41], [1.25, 10.57, 2.49], [2.16, 8.46, 1.69]], "Ge": [[7.38, 3.73, 0.96], [7.65, 4.51, 3.44], [1.72, 5.3, 4.99]], "O": [[8.82, 8.03, 2.47], [6.84, 4.72, 10.78], [0.97, 10.54, 9.7], [3.17, 7.6, 1.69], [10.49, 1.84, 3.07], [3.2, 0.96, 8.05], [7.76, 2.11, 0.41], [7.08, 10.12, 5.51], [0.27, 2.97, 8.2], [5.62, 9.31, 9.73], [6.47, 10.22, 2.98], [7.79, 6.25, 3.62], [4.08, 0.36, 10.19], [10.63, 8.9, 5.22], [9.01, 0.56, 9.82], [7.79, 6.86, 0.7], [2.68, 4.05, 8.07], [9.77, 4.16, 6.5], [9.04, 10.88, 3.93], [5.14, 6.59, 0.43], [0.98, 8.13, 1.03], [7.65, 5.56, 7.1], [1.25, 0.54, 1.72], [9.94, 5.39, 8.7], [6.59, 7.11, 9.5], [3.14, 9.15, 10.57], [6.31, 3.85, 2.41], [5.33, 4.29, 7.39], [0.94, 1.19, 6.14], [7.2, 9.1, 1.03], [6.25, 4.61, 4.94], [1.3, 3.11, 1.73], [9.64, 1.97, 5.81], [10.11, 6.69, 3.95], [8.7, 3.51, 4.43], [10.98, 9.78, 2.22], [7.74, 11.0, 7.96], [0.93, 10.79, 3.98], [4.73, 6.09, 3.02], [3.46, 5.26, 5.48], [1.64, 5.3, 3.24], [7.6, 3.05, 6.58], [9.65, 9.76, 8.7], [3.19, 4.95, 1.18], [8.72, 4.31, 1.93], [6.67, 8.62, 7.72], [2.28, 9.65, 2.33], [7.33, 1.34, 4.06], [9.81, 6.88, 6.6], [10.49, 1.75, 0.47], [10.27, 9.17, 0.01], [2.99, 10.75, 5.74], [5.12, 10.2, 1.01], [5.21, 10.73, 7.17], [3.53, 3.55, 3.36], [9.35, 3.2, 9.86], [0.81, 8.25, 9.21], [1.15, 3.79, 5.57], [3.97, 2.71, 5.53], [1.05, 6.78, 5.55], [0.8, 4.22, 10.1], [2.95, 9.52, 8.02], [2.57, 1.5, 4.0], [2.49, 2.14, 9.93]], "Si": [[7.38, 10.91, 4.12], [3.61, 10.77, 7.22], [1.74, 3.31, 9.1], [10.7, 7.33, 5.34], [9.25, 5.54, 7.24], [0.27, 1.83, 1.79], [10.57, 4.02, 9.27], [6.66, 4.36, 6.56], [2.32, 4.18, 2.29], [9.15, 1.85, 10.76], [6.58, 6.33, 10.91], [6.69, 10.12, 7.07], [2.06, 9.32, 9.35], [4.07, 6.3, 1.59], [1.84, 0.5, 5.05], [10.89, 9.43, 9.68], [4.52, 10.03, 10.68]]}}, "density": {"method": "The volume that VASP's r²SCAN+rVV10 gave after the learned potential's quench.", "known_error": "It was 4% from the measured density (root mean square) in 45 oxide glasses and dense films.", "g_per_cm3": 2.35}, "thermal_conductivity": {"method": "Calculated by the harmonic theory of Allen and Feldman, in r²SCAN+rVV10 without spin, by our plane-wave PAW DFT code. That relaxed the cell's atoms again at its volume, to 0.003 eV/Å, and found its force constants by perturbation theory, at 500 eV and Γ. They were interpolated to 4×4×4 wavevectors, with the long-ranged forces of the Born charges. A mode's diffusivity sums its couplings to the others by the heat flux, and we gave that sum's delta function a Gaussian's standard deviation of 1.7 meV, which is four spacings of the lower half of the modes. The modes have Bose–Einstein statistics, and the structure is frozen at every temperature. Anharmonicity, the long free paths of sound waves, any electrons' heat and a film's interfaces are left out.", "known_error": "It usually reads low, and it failed its check on films. For about 55 bulk oxide glasses at room temperature, it gave a median 0.8 of the measured value, and 0.65 to 1.1 for eight in ten. About a quarter of those were measured as diffusivities, which we multiplied by our own heat capacities. For 19 oxide and nitride films the median was 0.8 too, but that range was 0.5 to 1.6, and it predicted the changes between one laboratory's films no better than assuming none. In–Zn and In–Ga–Zn oxides read 0.45 to 0.75, and no oxide of Hf or Zr could be checked. Other temperatures are nearly unchecked, and the cold values can be much lower still, as Si₃N₄'s was at 100 K.", "at_300_k_w_per_m_k": 0.696, "along_x_y_and_z_at_300_k_w_per_m_k": [0.853, 0.578, 0.658], "by_temperature_w_per_m_k": {"100 K": 0.355, "150 K": 0.485, "200 K": 0.577, "250 K": 0.645, "300 K": 0.696, "400 K": 0.768, "500 K": 0.814, "600 K": 0.845}}, "dielectric_response": {"method": "Perturbation theory in r²SCAN+rVV10 by our DFT code, on a shifted 2×2×2 mesh, with the ions' part from the harmonic modes at Γ. One soft mode can dominate that part in a cell.", "known_error": "These weren't themselves checked against measurements. In 356 oxide cells both constants were a median 2% above those of a method in VASP, whose static constant erred by about 25% against measured oxides. That one was 1.6 to 1.8 times too high for five of nine films with much La or Zr, and only 0.4 to 0.6 of the four highest measured constants, those of Nb₂O₅, SrTa₂O₆, LaLuO₃ and a bismuth borate.", "electronic_dielectric_constant": 2.23, "static_dielectric_constant": 4.19, "mean_born_charges_e": {"Al": 2.69, "B": 2.23, "Ge": 2.98, "O": -1.57, "Si": 3.15}}, "run_times": ["r²SCAN+rVV10 relaxation, perturbation theory with a field and Allen–Feldman sums in our DFT code (100 atoms): 558 s on 16 vCPUs (AMD EPYC)."]}